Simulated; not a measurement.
{"formula": "Cu8Au4Ge", "space_group": "Pmm2", "property": "plasma frequency and Fermi velocity", "method": {"name": "r²SCAN", "program": "The DFT code and BoltzTraP2 26.3.1", "known_error": "In our tests on 28 metals, its plasma frequencies missed the measured ones by 13% in the median and were mostly too high, most of all in the magnets Fe and FeSn, at 1.7 and 2.6 times the measured."}, "notes": ["BoltzTraP2 interpolated the bands from 3553 irreducible k-points. The sums over the Fermi surface are at 300 K, without spin–orbit coupling. The plasma frequency is Drude's, unscreened. All electrons are taken to have one mean free path λ, which isn't calculated. Correlations that make electrons heavier are left out."], "values": {"plasma_frequency_eV": 5.64, "rms_fermi_velocity_1e5_m_per_s": 7.58, "resistivity_times_mean_free_path_1e-16_ohm_m2": 12.6, "lowest_plasma_frequency_eV": 5.32, "highest_plasma_frequency_eV": 5.83, "resistivity_times_mean_free_path_along_best_axis_1e-16_ohm_m2": 11.8, "resistivity_times_mean_free_path_along_worst_axis_1e-16_ohm_m2": 14.1}, "structure": {"cell": {"a": 3.72, "b": 3.698, "c": 13.594}, "sites": [["Cu", "1a", 0, 0, 0], ["Cu", "1a", 0, 0, 0.2757], ["Cu", "1b", 0, 0.5, 0.4137], ["Cu", "1b", 0, 0.5, 0.709], ["Cu", "1c", 0.5, 0, 0.1368], ["Cu", "1c", 0.5, 0, 0.7081], ["Cu", "1d", 0.5, 0.5, 0.2745], ["Cu", "1d", 0.5, 0.5, 0.5669], ["Au", "1a", 0, 0, 0.5685], ["Au", "1b", 0, 0.5, 0.1368], ["Au", "1c", 0.5, 0, 0.413], ["Au", "1d", 0.5, 0.5, 0.9686], ["Ge", "1a", 0, 0, 0.829]], "relaxed_in": "r²SCAN", "starting_structure": "a calculated one from the Alexandria database"}, "ground_state": {"method": "r²SCAN", "program": "dft", "energy_above_hull_meV_per_atom": 90, "magnetic_order": "none"}, "notes_on_the_results": {"notes": ["The plasma frequency is 5.83 eV along b, 5.75 along a and 5.32 along c, with a root mean square of 5.64. On their own k-mesh, these sums have 0.30 states per eV and atom at the Fermi level.", "The resistivity times λ is 11.8 × 10⁻¹⁶ Ω m² along b, 12.2 along a and 14.1 along c, with a harmonic mean of 12.6."]}, "run_times": {"this_property": ["r²SCAN single point with band energies, 15 runs (13 atoms, 256 k-points): from 32 s (bands at 88 k-points) to 2.4 min (bands at 592 k-points) on 16 vCPUs (Intel Xeon), summing to 24 min.", "BoltzTraP2, band interpolation and Boltzmann transport, 4 runs (13 atoms, 8 bands): from 7 s (88 irreducible k-points) to 15 s (1,300 irreducible k-points) on 4 vCPUs (AMD EPYC), summing to 41 s.", "BoltzTraP2, band interpolation and Boltzmann transport (13 atoms, 8 bands, 3,553 irreducible k-points): 48 s on 32 vCPUs (AMD EPYC).", "Together these used 6.9 vCPU-hours."]}}